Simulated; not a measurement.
{"formula": "Sc3InC", "space_group": "Pm-3m", "property": "vacancy", "of": {"defect": "Sc vacancy", "charge": 0}, "method": {"name": "r²SCAN supercell, relaxed in a fixed cell", "program": "dft", "known_error": "In 25 pure metals the vacancy's energy was 0.3 eV from the measured one on average and up to 1.1 eV off; no alloy or metallic compound was checked, and of magnetic compounds only two oxides, whose O vacancies were 0.3 and 0.9 eV too high."}, "notes": ["It is in a supercell of 50 atoms that repeats every 10.2 Å.", "In the compound the chemical potential of Sc is at most its element's, and wherever it is lower, the vacancy costs less by as much."], "values": {"formation_energy_with_its_atom_put_in_its_element_eV": 4.52, "the_same_with_no_atom_moved_eV": 5.03, "element_as": "hcp Sc (space group P6_3/mmc, ferromagnetic in r²SCAN, unlike the real metal; the moments lower that metal by about 40 meV per Sc atom)", "change_of_net_moment_muB": 0.0}, "structure": {"cell": {"a": 4.543}, "sites": [["Sc", "3c", 0, 0.5, 0.5], ["In", "1a", 0, 0, 0], ["C", "1b", 0.5, 0.5, 0.5]], "relaxed_in": "r²SCAN", "starting_structure": "a calculated one from the Materials Project"}, "ground_state": {"method": "r²SCAN", "program": "dft", "energy_above_hull_meV_per_atom": 0, "magnetic_order": "none"}, "notes_on_the_results": {"notes": ["Relaxing moves the nearest atoms: 2 C by 0.13 Å outwards.", "A learned potential (PET-OMat) gave DFT its first guess, and found no other low minimum by pushing the atoms around this vacancy."]}, "run_times": {"this_property": ["The learned potential PET-OMat, relaxations of a supercell with a vacancy (49 atoms, 1 defect position): 26 s on 16 vCPUs (AMD EPYC).", "r²SCAN relaxation in a fixed cell, 2 runs (18 k-points, 4 steps): 24 s (50 atoms) and 32 s (49 atoms) on 16 vCPUs (AMD EPYC).", "r²SCAN single point, 4 runs (49 atoms): from 25 s (18 k-points) to 3.1 min (180 k-points) on 16 vCPUs, summing to 5.1 min.", "r²SCAN single point, 2 runs (5 atoms): 10 s (180 k-points) and 47 s (1,800 k-points) on 4 vCPUs (AMD EPYC).", "Together these used 1.8 vCPU-hours.", "Its runs, timed or not, include those on the perfect crystal, but not any shared ones behind its element's energy."]}}